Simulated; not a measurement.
{"material": "amorphous SiO₂/largely crystalline HfO₂ with an oxide layer of 75% P and 25% Ga", "family": "dipole layers between amorphous silica and largely crystalline hafnia", "design": {"dopant": "P", "codopant": "Ga", "share": 25}, "added_cations_1e14_per_cm2": {"Ga": 1.81, "P": 5.44}, "method": "Learned potentials made this structure. NEP89 quenched the two films, and PET-MAD relaxed them, and then, with every mass set to 25 u, melted the middle of the stack at 5000 K, held it at 3200 K for 4.5 ps, cooled it to 1400 K in 9 ps and then to 100 K, and relaxed it. r²SCAN at 500 eV (PAW, Γ point, dipole correction) then relaxed it for up to 12 steps, towards 0.12 eV/Å. Atoms tagged 0 stayed where the potentials put them, and those tagged 2 moved as one body. The undoped stacks' and crystalline oxides' values were calculated beforehand in the DFT code, with the same PAW files. A threshold shift is the vacuum step of a blank, which is the same stack with a layer of HfO₂, less this stack's. In trials with P alone, no chain of bonds joined the silica to the hafnia in 3 of 16 cells. The shift of such a cell is that of two separate faces with the oxide between them, and not of a bonded gate stack.", "check_against_measurements": "This method missed its check: for six elements, differences between mean shifts were 0.32 V off, where 0.25 was allowed and predicting no change gives 0.44. That supports a large change's direction, and not its size. The other quantities are unchecked. No measured shift was compared for Ga. No measured shift was compared for P.", "limits": "There is no silicon channel, gate metal or fixed charge, and the layer was put at the interface by hand. The potentials have no explicit long-range electrostatics. PET-MAD's energies favour large dipoles more than r²SCAN's do, so it probably exaggerates differences between layers. The slab's free faces can set its gap. The melt's height is fixed by an assumed volume for each oxide, which the added thickness mostly repeats.", "note": "This is one small glass. Its step scatters from glass to glass by 0.6 to 1.2 V, depending on the layer, so only the mean of many is a prediction. A state's shares are as the DFT code divides it among the atoms, and another division would give other shares.", "zero_of_the_shifts": "The blank only adds HfO₂ to HfO₂, which should shift nothing, yet its vacuum step lies 0.26 ± 0.05 V from that of the stack with no layer, for an unknown cause. So the zero of these shifts is unsure by about that much, and those from the blank were mostly more negative than the measured ones.", "threshold_shift_of_all_cells_V": {"mean": -0.287, "standard_error": 0.1, "cells": 124, "mean_from_the_stack_with_no_layer": -0.021}, "r2SCAN": {"vacuum_step_hafnia_less_silica_eV": -0.134, "slab_gap_eV": 3.721, "highest_filled_state_shares": {"Si": 0.0, "O": 0.96, "Hf": 0.04, "Ga": 0.0, "P": 0.0}, "lowest_empty_state_shares": {"Si": 0.08, "O": 0.61, "Hf": 0.07, "Ga": 0.21, "P": 0.04}, "threshold_shift_V": -1.798, "largest_force_left_eV_per_angstrom": 0.1, "dopants": {"Ga": {"effective_coordination_number": 3.43, "oxygen_bond_angstrom": 1.828, "share_of_its_oxygens_on_Si": 0.5, "share_of_its_oxygens_on_Hf": 0.33}, "P": {"effective_coordination_number": 3.89, "oxygen_bond_angstrom": 1.537, "share_of_its_oxygens_on_Si": 0.18, "share_of_its_oxygens_on_Hf": 0.68}}, "Si_O_Si_bridges": 43, "oxygens_on_one_Si": 10, "O_O_bonds": 0}, "structure_from_the_learned_potentials": {"cell_angstrom": [10.5, 10.5, 30.0], "elements": "Si O O O O Si Si O O O Si O Si O O Si Si O Si Si O O O O O O O Si O O Si O O O O O O O Si O Si Si O O Si O Si O O O O Si O O O O Si O O O Si O O Si O O Si O O Si Si Si O Hf Hf O O O O O O O O Hf O Hf O O O O O Hf O Hf O Hf O O O O O Hf Hf O O Hf Hf O O O O O Hf Hf O O O O Hf Hf O O O O Hf Hf O O O O Hf Hf O O Hf Hf O Hf Hf O O O Hf O O O O Ga P O O O P P O O O O O O P Ga O O O P O O O P", "tags": "00000101101101110010101010110010110000110110010101101101111000011010010022122212111111222121212112212111221211122211112212211211122222211221221111111111111111111111111111", "positions_angstrom": [[2.89, 8.423, 5.874], [7.888, 6.806, 6.222], [8.286, 2.009, 7.2], [9.665, 8.575, 5.726], [4.387, 8.602, 5.298], [8.573, 0.459, 13.612], [6.776, 9.222, 8.755], [4.234, 3.528, 9.886], [0.477, 5.1, 12.845], [8.072, 8.752, 7.891], [0.882, 0.55, 12.571], [10.378, 6.023, 10.498], [1.938, 3.24, 6.94], [7.327, 10.452, 9.649], [4.01, 3.114, 13.469], [9.194, 5.06, 9.951], [1.843, 8.073, 8.415], [3.144, 2.26, 6.461], [7.072, 5.694, 12.38], [1.388, 6.0, 6.415], [6.046, 1.892, 10.654], [4.971, 0.527, 5.708], [1.889, 9.85, 12.153], [1.742, 9.541, 5.516], [9.745, 3.498, 10.034], [8.966, 5.626, 8.41], [7.966, 5.25, 11.079], [8.335, 1.486, 18.773], [0.643, 9.047, 7.873], [0.4, 2.81, 6.636], [0.184, 2.122, 10.095], [2.182, 4.626, 6.178], [3.998, 8.213, 11.612], [8.386, 1.662, 14.646], [7.006, 9.18, 5.463], [5.868, 2.868, 6.153], [1.496, 6.551, 7.947], [10.315, 5.756, 6.118], [2.423, 8.491, 11.482], [6.097, 8.154, 9.789], [8.16, 8.385, 6.297], [6.843, 0.537, 11.089], [7.986, 0.925, 12.137], [10.125, 0.452, 6.246], [8.85, 5.644, 6.786], [1.732, 2.471, 10.601], [0.329, 9.528, 6.336], [2.09, 8.444, 9.917], [4.987, 1.571, 8.212], [10.186, 0.11, 13.559], [1.597, 7.253, 12.082], [9.874, 1.693, 7.218], [10.486, 1.08, 11.315], [5.955, 9.834, 11.776], [2.157, 7.042, 5.438], [6.255, 7.056, 12.107], [5.577, 8.31, 11.321], [2.301, 5.021, 10.802], [7.875, 6.046, 13.785], [5.635, 9.435, 7.628], [4.702, 1.822, 6.619], [6.578, 3.609, 8.514], [3.113, 8.473, 7.49], [1.103, 5.844, 11.517], [7.748, 9.618, 13.996], [1.97, 3.516, 8.525], [2.632, 3.662, 9.98], [10.328, 1.296, 8.702], [8.047, 4.34, 6.322], [5.492, 2.652, 9.334], [7.188, 3.207, 7.044], [5.518, 9.542, 6.015], [3.488, 2.047, 22.874], [10.487, 0.576, 24.267], [3.31, 2.403, 19.741], [6.983, 2.046, 22.879], [5.232, 4.534, 24.644], [5.238, 6.975, 24.695], [5.151, 6.692, 17.151], [5.239, 9.783, 24.64], [7.221, 1.011, 19.872], [10.352, 4.458, 17.905], [8.708, 8.415, 21.036], [3.197, 9.236, 19.951], [5.341, 8.764, 20.846], [10.263, 7.018, 20.531], [10.484, 4.574, 22.687], [10.482, 7.298, 22.882], [10.492, 9.825, 22.683], [4.205, 1.85, 17.986], [1.74, 9.78, 24.638], [3.695, 6.767, 15.857], [3.485, 4.575, 22.688], [1.543, 3.879, 16.856], [10.485, 2.049, 22.881], [8.316, 4.819, 18.248], [2.236, 10.487, 16.5], [3.485, 7.295, 22.884], [8.733, 4.534, 24.643], [3.282, 0.611, 20.369], [6.99, 7.294, 22.876], [0.323, 3.784, 19.868], [4.227, 0.291, 16.885], [1.813, 3.087, 21.058], [1.739, 1.722, 24.69], [3.488, 0.576, 24.265], [3.102, 6.105, 20.882], [8.731, 6.978, 24.702], [5.982, 3.189, 15.06], [7.058, 8.967, 18.703], [7.607, 6.618, 18.334], [3.491, 9.82, 22.684], [6.986, 5.828, 24.271], [8.734, 3.164, 23.169], [4.455, 9.376, 18.269], [2.762, 5.28, 16.913], [0.433, 4.297, 15.152], [9.262, 5.276, 20.096], [6.984, 0.578, 24.27], [8.735, 8.414, 23.167], [5.518, 5.879, 20.624], [1.733, 4.53, 24.643], [8.739, 9.787, 24.635], [5.214, 3.21, 20.956], [7.123, 9.687, 20.584], [1.735, 8.411, 23.167], [1.317, 5.603, 20.261], [2.313, 8.018, 16.614], [1.686, 2.822, 18.576], [5.233, 1.727, 24.697], [5.234, 3.166, 23.169], [5.238, 8.412, 23.168], [1.729, 6.973, 24.696], [6.986, 9.824, 22.686], [10.481, 5.826, 24.272], [5.682, 7.447, 18.808], [1.803, 7.966, 21.068], [1.736, 3.164, 23.167], [3.482, 5.826, 24.274], [1.67, 9.379, 18.625], [8.733, 1.727, 24.696], [6.986, 4.572, 22.688], [8.839, 8.644, 17.661], [6.19, 0.323, 16.125], [2.536, 2.689, 15.48], [2.023, 6.21, 14.479], [6.47, 4.196, 19.021], [6.244, 9.379, 14.897], [1.532, 9.246, 17.089], [8.341, 5.175, 16.096], [9.295, 2.512, 19.617], [10.085, 7.68, 18.762], [0.713, 5.526, 14.341], [5.39, 4.454, 20.042], [8.968, 0.133, 18.144], [3.996, 0.866, 14.65], [1.941, 1.649, 13.278], [6.089, 4.41, 12.798], [3.898, 4.523, 19.517], [7.832, 2.504, 17.523], [5.211, 4.027, 14.07], [7.15, 1.928, 15.909], [10.055, 6.565, 14.731], [0.084, 9.15, 16.622], [4.764, 8.471, 15.084], [3.099, 2.0, 14.271], [4.658, 5.306, 14.608], [8.138, 7.676, 15.805], [3.691, 7.241, 19.46], [8.534, 6.347, 15.175]]}, "structure_after_r2SCAN": {"cell_angstrom": [10.5, 10.5, 30.0], "elements": "Si O O O O Si Si O O O Si O Si O O Si Si O Si Si O O O O O O O Si O O Si O O O O O O O Si O Si Si O O Si O Si O O O O Si O O O O Si O O O Si O O Si O O Si O O Si Si Si O Hf Hf O O O O O O O O Hf O Hf O O O O O Hf O Hf O Hf O O O O O Hf Hf O O Hf Hf O O O O O Hf Hf O O O O Hf Hf O O O O Hf Hf O O O O Hf Hf O O Hf Hf O Hf Hf O O O Hf O O O O Ga P O O O P P O O O O O O P Ga O O O P O O O P", "tags": "00000101101101110010101010110010110000110110010101101101111000011010010022122212111111222121212112212111221211122211112212211211122222211221221111111111111111111111111111", "positions_angstrom": [[2.89, 8.423, 5.874], [7.888, 6.806, 6.222], [8.286, 2.009, 7.2], [9.665, 8.575, 5.726], [4.387, 8.602, 5.298], [8.635, 0.234, 13.536], [6.776, 9.222, 8.755], [4.247, 3.518, 9.878], [0.402, 4.985, 12.716], [8.072, 8.752, 7.891], [0.926, 0.46, 12.507], [10.397, 6.033, 10.442], [1.938, 3.24, 6.94], [7.314, 10.457, 9.629], [4.146, 2.861, 13.291], [9.222, 5.044, 9.928], [1.843, 8.073, 8.415], [3.144, 2.26, 6.461], [7.08, 5.594, 12.305], [1.388, 6.0, 6.415], [6.056, 1.871, 10.658], [4.971, 0.527, 5.708], [1.969, 9.802, 12.078], [1.742, 9.541, 5.516], [9.778, 3.489, 10.019], [8.966, 5.626, 8.41], [7.972, 5.209, 11.0], [8.342, 1.101, 18.752], [0.643, 9.047, 7.873], [0.4, 2.81, 6.636], [0.205, 2.11, 10.094], [2.182, 4.626, 6.178], [4.027, 8.101, 11.596], [8.473, 1.378, 14.632], [7.006, 9.18, 5.463], [5.868, 2.868, 6.153], [1.496, 6.551, 7.947], [10.315, 5.756, 6.118], [2.458, 8.409, 11.478], [6.126, 8.121, 9.77], [8.16, 8.385, 6.297], [6.837, 0.498, 11.088], [8.014, 0.82, 12.112], [10.125, 0.452, 6.246], [8.85, 5.644, 6.786], [1.751, 2.462, 10.591], [0.329, 9.528, 6.336], [2.112, 8.369, 9.918], [4.987, 1.571, 8.212], [10.248, -0.081, 13.45], [1.595, 7.205, 12.096], [9.874, 1.693, 7.218], [10.52, 1.036, 11.281], [5.935, 9.788, 11.734], [2.157, 7.042, 5.438], [6.277, 6.977, 12.08], [5.602, 8.248, 11.305], [2.32, 5.021, 10.776], [7.931, 5.892, 13.678], [5.635, 9.435, 7.628], [4.702, 1.822, 6.619], [6.578, 3.609, 8.514], [3.113, 8.473, 7.49], [1.099, 5.816, 11.481], [7.854, 9.338, 13.796], [1.97, 3.516, 8.525], [2.647, 3.653, 9.975], [10.328, 1.296, 8.702], [8.047, 4.34, 6.322], [5.506, 2.64, 9.342], [7.188, 3.207, 7.044], [5.518, 9.542, 6.015], [3.555, 1.442, 22.541], [10.554, -0.029, 23.934], [3.406, 1.871, 19.368], [7.05, 1.441, 22.545], [5.299, 3.929, 24.311], [5.305, 6.37, 24.362], [5.205, 6.21, 16.943], [5.306, 9.178, 24.307], [7.109, 0.635, 19.707], [10.336, 3.956, 17.726], [8.788, 7.921, 20.66], [3.239, 8.762, 19.695], [5.46, 8.233, 20.521], [10.383, 6.567, 20.226], [10.551, 3.969, 22.354], [10.549, 6.693, 22.548], [10.559, 9.22, 22.35], [4.288, 1.301, 17.647], [1.807, 9.175, 24.305], [3.667, 6.405, 15.796], [3.552, 3.97, 22.355], [1.533, 3.543, 16.685], [10.552, 1.444, 22.548], [8.368, 4.457, 18.135], [2.224, 10.193, 16.263], [3.552, 6.69, 22.551], [8.8, 3.929, 24.309], [3.497, 0.118, 20.092], [7.057, 6.688, 22.542], [0.391, 3.289, 19.694], [4.29, -0.287, 16.538], [1.906, 2.502, 20.748], [1.806, 1.117, 24.357], [3.555, -0.029, 23.932], [3.188, 5.564, 20.598], [8.798, 6.373, 24.368], [6.094, 2.968, 14.91], [7.024, 8.615, 18.356], [7.667, 6.262, 18.252], [3.558, 9.215, 22.35], [7.053, 5.223, 23.938], [8.801, 2.559, 22.836], [4.443, 8.862, 18.003], [2.664, 5.031, 16.839], [0.424, 3.984, 14.963], [9.335, 4.849, 19.899], [7.051, -0.027, 23.936], [8.802, 7.809, 22.833], [5.468, 5.313, 20.486], [1.8, 3.925, 24.31], [8.806, 9.182, 24.301], [5.247, 2.645, 20.622], [7.202, 9.255, 20.271], [1.802, 7.806, 22.833], [1.386, 5.077, 20.0], [2.256, 7.742, 16.34], [1.724, 2.366, 18.297], [5.3, 1.122, 24.364], [5.301, 2.561, 22.836], [5.305, 7.807, 22.834], [1.796, 6.368, 24.363], [7.053, 9.219, 22.353], [10.548, 5.221, 23.939], [5.74, 7.037, 18.581], [1.843, 7.455, 20.747], [1.803, 2.559, 22.834], [3.549, 5.221, 23.941], [1.678, 9.05, 18.406], [8.8, 1.122, 24.363], [7.054, 3.966, 22.354], [8.934, 8.273, 17.606], [6.313, 0.001, 15.979], [2.732, 2.542, 15.34], [2.056, 5.871, 14.336], [6.52, 3.796, 18.786], [6.509, 8.966, 14.902], [1.508, 8.974, 16.87], [8.354, 4.931, 15.971], [9.258, 2.108, 19.653], [10.248, 7.117, 18.398], [0.71, 5.259, 14.232], [5.412, 3.941, 19.796], [9.054, -0.32, 18.361], [4.026, 0.594, 14.421], [1.965, 1.566, 13.198], [6.146, 4.275, 12.686], [3.958, 4.004, 19.188], [7.947, 2.074, 17.444], [5.288, 3.8, 13.945], [7.173, 1.632, 15.832], [10.099, 6.324, 14.718], [0.036, 8.93, 16.454], [4.874, 8.323, 15.168], [3.204, 1.803, 14.126], [4.66, 5.042, 14.486], [8.108, 7.448, 15.7], [3.76, 6.761, 19.226], [8.56, 6.114, 15.083]]}, "run_times": ["melt and quench of 2 cells with the learned potential PET-MAD, 64 runs (170 atoms): 2,056 to 5,456 s each on 4 vCPUs (AMD EPYC, Intel Xeon).", "r²SCAN relaxation, 127 runs (170 atoms): 117 to 1,226 s each on 16 vCPUs (AMD EPYC, Intel Xeon).", "HSE06 single point, 4 runs (170 atoms): 515 to 1,251 s each on 16 vCPUs (AMD EPYC, Intel Xeon)."]}